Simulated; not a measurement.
{"formula": "Cr2Rh3Zn", "space_group": "Pmmm", "property": "altermagnetism and spin splitting", "method": {"name": "r²SCAN", "program": "dft", "known_error": "Its classing of a given order agreed with a second analysis for all 137 antiferromagnets in our tests, so it is as sure as the calculated order and structure."}, "notes": ["In the calculated order, spins are opposed in all of the Cr–Cr pairs at 2.79 Å and in none at 3.49 Å. The real crystal's pattern can be another.", "The remaining notes are on the crystal's structure and ground state.", "r²SCAN puts the magnetic metals Cr, Fe and Co too low in energy beside many of their compounds, so one that has been made can seem unstable, most of all where that element is among its competing phases.", "r²SCAN can give a metal moments that are too large, or that the real one lacks, and can choose the wrong order.", "r²SCAN's large moments on Cr made several metals' volumes over 5% too large in our tests."], "structure": {"cell": {"a": 2.786, "b": 3.487, "c": 8.348}, "sites": [["Cr", "2q", 0, 0, 0.1675], ["Rh", "1f", 0.5, 0.5, 0], ["Rh", "2t", 0.5, 0.5, 0.3317], ["Zn", "1c", 0, 0, 0.5]], "relaxed_in": "r²SCAN", "starting_structure": "a calculated one from the Alexandria database"}, "values": {"is_altermagnet": false, "largest_spin_moment_within_a_sphere_μB": 2.76}, "ground_state": {"method": "r²SCAN", "program": "dft", "energy_above_hull_meV_per_atom": 37, "magnetic_order": "antiferromagnetic"}, "notes_on_the_results": {"notes": ["It isn't an altermagnet, since a translation takes one spin's atoms to the other's, which makes the two spins' bands the same at every k-point. None of the orders that were searched is one.", "The remaining notes are on the crystal's structure and ground state.", "The crystal's relaxation began in space group P4/mmm with 6 atoms in the primitive cell, and didn't keep that symmetry."]}}